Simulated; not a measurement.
{"material": "amorphous SiO₂/largely crystalline HfO₂ with an oxide layer of 75% Zr and 25% Nd", "family": "dipole layers between amorphous silica and largely crystalline hafnia", "design": {"dopant": "Zr", "codopant": "Nd", "share": 25}, "added_cations_1e14_per_cm2": {"Nd": 1.81, "Zr": 5.44}, "method": "Learned potentials made this structure. NEP89 quenched the two films, and PET-MAD relaxed them, and then, with every mass set to 25 u, melted the middle of the stack at 5000 K, held it at 3200 K for 4.5 ps, cooled it to 1400 K in 9 ps and then to 100 K, and relaxed it. r²SCAN in our DFT code at 500 eV (PAW, Γ point, dipole correction) then relaxed it for up to 12 steps, towards 0.12 eV/Å. Atoms tagged 0 stayed where the potentials put them, and those tagged 2 moved as one body. The undoped stacks' and crystalline oxides' values were calculated beforehand in our DFT code, with the same PAW files. A threshold shift is the vacuum step of a blank, which is the same stack with a layer of HfO₂, less this stack's. The learned potential is poor for open 4f shells, so it melted La in place of Nd, and only the DFT relaxation tells the two apart. There Nd is trivalent, with its 4f electrons held in the core, so their levels are left out of the gap.", "check_against_measurements": "This method missed its check: for six elements, differences between mean shifts were 0.32 V off, where 0.25 was allowed and predicting no change gives 0.44. That supports a large change's direction, and not its size. The other quantities are unchecked. No measured shift was compared for Nd. No measured shift was compared for Zr.", "limits": "There is no silicon channel, gate metal or fixed charge, and the layer was put at the interface by hand. The potentials have no explicit long-range electrostatics. PET-MAD's energies favour large dipoles more than r²SCAN's do, so it probably exaggerates differences between layers. The slab's free faces can set its gap. The melt's height is fixed by an assumed volume for each oxide, which the added thickness mostly repeats.", "note": "This is one small glass. Its step scatters from glass to glass by 0.6 to 1.2 V, depending on the layer, so only the mean of many is a prediction. A state's shares are as our DFT code divides it among the atoms, and another division would give other shares.", "caution": "Some of these results are doubtful; see the notes after them.", "zero_of_the_shifts": "The blank only adds HfO₂ to HfO₂, which should shift nothing, yet its vacuum step lies 0.26 ± 0.05 V from that of the stack with no layer, for an unknown cause. So the zero of these shifts is unsure by about that much, and those from the blank were mostly more negative than the measured ones. This layer's mean shift is negative from the blank and positive from the stack with no layer, so the calculation doesn't show which way it moves a threshold.", "threshold_shift_of_all_cells_V": {"mean": -0.208, "standard_error": 0.073, "cells": 128, "mean_from_the_stack_with_no_layer": 0.056}, "r2SCAN": {"vacuum_step_hafnia_less_silica_eV": -1.343, "slab_gap_eV": 4.138, "highest_filled_state_shares": {"O": 0.95, "Si": 0.01, "Hf": 0.02, "Zr": 0.01, "Nd": 0.01}, "lowest_empty_state_shares": {"O": 0.35, "Si": 0.01, "Hf": 0.23, "Zr": 0.41, "Nd": 0.0}, "threshold_shift_V": 0.114, "largest_force_left_eV_per_angstrom": 0.783, "dopants": {"Nd": {"effective_coordination_number": 4.31, "oxygen_bond_angstrom": 2.326, "share_of_its_oxygens_on_Si": 0.4, "share_of_its_oxygens_on_Hf": 0.4}, "Zr": {"effective_coordination_number": 4.65, "oxygen_bond_angstrom": 2.044, "share_of_its_oxygens_on_Si": 0.46, "share_of_its_oxygens_on_Hf": 0.46}}, "Si_O_Si_bridges": 40, "oxygens_on_one_Si": 17, "O_O_bonds": 0}, "structure_from_the_learned_potentials": {"cell_angstrom": [10.5, 10.5, 29.0], "elements": "O Si O O Si Si O O O O O Si O Si O Si O O Si O O O O Si Si O Si O Si O Si O O O Si Si O O Si O O O Si O Si O Si Si Si O O O Si Si O O O Si O O O O O O O Si O O O O O O O O O Hf Hf O O O O O O O O Hf O O O O O O O Hf O O O O O O Hf Hf O O O O Hf O Hf Hf O O O Hf Hf O O O O Hf O O O Hf O Hf O O O Hf Hf Hf O Hf O Hf O Hf Hf Hf Hf O O Hf Zr O O O Zr O O Nd O O O O O O O Zr Zr O Zr Zr O O Nd", "tags": "10000011001001100010110110111100101010111001000100110000111000100000101021221112222212211222121221111221111112211112122111212222222222111122111111111111111111111111111", "positions_angstrom": [[8.547, 9.233, 9.493], [5.124, 1.172, 6.12], [5.323, 3.706, 8.458], [8.865, 1.651, 5.823], [7.66, 2.62, 6.342], [10.136, 1.412, 6.793], [2.887, 8.506, 20.08], [4.046, 0.73, 10.063], [8.237, 4.099, 6.089], [4.528, 6.225, 8.464], [10.276, 7.28, 12.683], [8.641, 9.618, 7.95], [7.549, 8.554, 5.098], [10.094, 2.793, 16.568], [2.698, 3.532, 12.159], [0.167, 6.698, 8.484], [8.772, 8.165, 7.248], [3.753, 8.69, 8.925], [3.114, 10.151, 9.342], [9.89, 0.076, 7.671], [8.719, 3.887, 9.853], [5.308, 10.367, 18.149], [0.75, 8.021, 7.688], [10.38, 6.217, 11.538], [2.193, 9.525, 12.102], [2.434, 0.303, 7.983], [7.388, 8.811, 10.55], [7.72, 7.622, 11.548], [1.961, 4.072, 10.81], [3.18, 4.284, 9.763], [5.025, 7.752, 8.508], [9.002, 6.321, 5.279], [6.446, 1.949, 10.194], [10.246, 2.674, 7.821], [7.838, 1.322, 10.908], [6.013, 2.256, 8.654], [5.989, 1.972, 13.581], [3.163, 4.462, 7.06], [9.856, 2.79, 9.423], [2.454, 8.517, 15.247], [7.3, 10.338, 11.307], [3.552, 1.296, 5.739], [1.809, 5.321, 6.758], [0.902, 9.884, 12.995], [9.44, 5.14, 6.308], [1.423, 5.681, 8.311], [2.34, 0.419, 6.374], [8.179, 4.108, 11.403], [8.935, 7.883, 5.639], [7.305, 10.165, 7.225], [2.007, 9.754, 10.511], [8.166, 2.515, 12.031], [4.047, 4.688, 8.452], [1.264, 8.144, 6.138], [5.156, 1.198, 7.758], [0.493, 4.634, 6.038], [6.137, 8.226, 9.629], [4.214, 10.079, 16.852], [9.176, 1.388, 9.972], [9.471, 5.82, 7.785], [0.996, 1.225, 5.968], [10.416, 8.448, 5.235], [9.406, 4.987, 12.014], [2.024, 6.709, 5.892], [6.22, 2.295, 5.63], [6.49, 9.203, 6.177], [7.465, 2.416, 7.946], [5.609, 8.139, 7.032], [10.272, 6.842, 10.033], [2.268, 9.375, 5.851], [0.753, 3.18, 10.196], [5.518, 10.246, 5.442], [4.36, 4.989, 23.852], [2.919, 4.956, 20.104], [6.844, 10.238, 22.084], [8.319, 3.238, 23.471], [9.297, 6.763, 19.738], [5.466, 8.499, 20.143], [0.165, 6.695, 18.204], [1.594, 3.235, 22.086], [4.362, 8.487, 23.849], [6.841, 3.239, 22.089], [9.566, 3.246, 21.884], [4.362, 1.488, 23.849], [8.214, 8.54, 19.777], [5.729, 4.989, 22.379], [4.319, 10.24, 21.892], [8.136, 1.238, 19.617], [8.2, 5.04, 20.096], [1.594, 6.734, 22.088], [1.92, 1.483, 23.899], [9.614, 1.49, 23.838], [5.444, 1.499, 20.203], [0.481, 4.985, 22.371], [3.816, 0.968, 16.144], [7.174, 8.489, 23.9], [1.919, 4.982, 23.901], [0.084, 1.536, 20.213], [2.662, 6.691, 18.25], [2.93, 1.437, 19.75], [0.882, 8.192, 14.11], [0.484, 8.484, 22.368], [4.316, 6.74, 21.893], [5.451, 5.039, 20.297], [7.93, 6.592, 18.045], [2.988, 9.684, 17.88], [6.609, 1.688, 18.327], [7.566, 6.164, 14.547], [9.548, 10.306, 19.749], [0.484, 1.484, 22.368], [7.175, 1.487, 23.899], [2.705, 3.579, 17.961], [9.941, 8.329, 15.54], [9.267, 10.074, 16.305], [3.946, 3.137, 19.794], [1.92, 8.486, 23.899], [2.515, 7.961, 12.6], [6.843, 6.738, 22.089], [1.597, 10.235, 22.083], [1.501, 5.066, 18.653], [7.713, 9.639, 17.344], [5.421, 6.652, 18.278], [9.612, 4.99, 23.845], [9.335, 3.179, 19.728], [9.614, 8.486, 23.84], [8.32, 6.736, 23.472], [4.314, 3.243, 21.894], [9.567, 6.739, 21.884], [7.172, 4.988, 23.902], [3.065, 3.234, 23.478], [8.32, 10.236, 23.469], [5.731, 1.487, 22.377], [9.57, 10.238, 21.884], [3.066, 10.234, 23.475], [0.251, 8.439, 20.232], [6.68, 4.994, 18.732], [3.421, 3.943, 14.773], [4.057, 6.744, 19.802], [3.066, 6.734, 23.478], [5.732, 8.488, 22.377], [3.987, 10.293, 19.818], [7.84, 3.363, 18.313], [0.208, 4.908, 20.211], [1.514, 8.383, 18.543], [4.132, 8.517, 14.031], [9.046, 3.509, 15.528], [5.946, 8.465, 13.306], [4.957, 9.013, 15.943], [6.584, 6.64, 12.942], [0.027, 9.713, 18.039], [1.405, 5.481, 11.499], [4.467, 1.779, 12.029], [1.214, 6.019, 14.563], [10.403, 3.788, 17.889], [1.01, 2.54, 15.826], [9.527, 1.423, 17.154], [8.654, 0.45, 14.649], [6.792, 4.815, 11.75], [5.33, 3.333, 18.303], [2.921, 2.72, 16.173], [6.682, 8.33, 18.434], [3.536, 10.225, 12.791], [2.719, 5.308, 13.511], [7.554, 2.046, 14.688], [6.665, 1.714, 16.374], [4.419, 6.38, 13.55], [9.353, 5.994, 15.71]]}, "structure_after_r2SCAN": {"cell_angstrom": [10.5, 10.5, 29.0], "elements": "O Si O O Si Si O O O O O Si O Si O Si O O Si O O O O Si Si O Si O Si O Si O O O Si Si O O Si O O O Si O Si O Si Si Si O O O Si Si O O O Si O O O O O O O Si O O O O O O O O O Hf Hf O O O O O O O O Hf O O O O O O O Hf O O O O O O Hf Hf O O O O Hf O Hf Hf O O O Hf Hf O O O O Hf O O O Hf O Hf O O O Hf Hf Hf O Hf O Hf O Hf Hf Hf Hf O O Hf Zr O O O Zr O O Nd O O O O O O O Zr Zr O Zr Zr O O Nd", "tags": "10000011001001100010110110111100101010111001000100110000111000100000101021221112222212211222121221111221111112211112122111212222222222111122111111111111111111111111111", "positions_angstrom": [[8.564, 9.22, 9.482], [5.124, 1.172, 6.12], [5.323, 3.706, 8.458], [8.865, 1.651, 5.823], [7.66, 2.62, 6.342], [10.136, 1.412, 6.793], [2.288, 8.302, 19.726], [4.052, 0.703, 10.01], [8.237, 4.099, 6.089], [4.528, 6.225, 8.464], [10.272, 7.262, 12.69], [8.641, 9.618, 7.95], [7.549, 8.554, 5.098], [9.98, 2.749, 16.042], [2.635, 3.476, 12.126], [0.167, 6.698, 8.484], [8.772, 8.165, 7.248], [3.753, 8.69, 8.925], [3.102, 10.135, 9.316], [9.89, 0.076, 7.671], [8.747, 3.9, 9.816], [4.75, 10.126, 17.756], [0.75, 8.021, 7.688], [10.366, 6.213, 11.526], [2.131, 9.515, 12.041], [2.434, 0.303, 7.983], [7.403, 8.805, 10.53], [7.813, 7.59, 11.474], [1.935, 4.067, 10.776], [3.189, 4.282, 9.775], [5.025, 7.752, 8.508], [9.002, 6.321, 5.279], [6.421, 1.953, 10.197], [10.246, 2.674, 7.821], [7.803, 1.318, 10.89], [6.013, 2.256, 8.654], [5.974, 2.026, 13.182], [3.163, 4.462, 7.06], [9.85, 2.768, 9.409], [2.47, 8.941, 15.147], [7.307, 10.322, 11.264], [3.552, 1.296, 5.739], [1.809, 5.321, 6.758], [0.842, 9.854, 12.936], [9.44, 5.14, 6.308], [1.423, 5.681, 8.311], [2.34, 0.419, 6.374], [8.201, 4.095, 11.351], [8.935, 7.883, 5.639], [7.305, 10.165, 7.225], [1.962, 9.749, 10.455], [8.217, 2.52, 11.991], [4.047, 4.688, 8.452], [1.264, 8.144, 6.138], [5.156, 1.198, 7.758], [0.493, 4.634, 6.038], [6.133, 8.2, 9.645], [3.516, 9.691, 16.32], [9.145, 1.384, 9.951], [9.471, 5.82, 7.785], [0.996, 1.225, 5.968], [10.416, 8.448, 5.235], [9.384, 4.997, 12.005], [2.024, 6.709, 5.892], [6.22, 2.295, 5.63], [6.49, 9.203, 6.177], [7.465, 2.416, 7.946], [5.609, 8.139, 7.032], [10.274, 6.848, 10.034], [2.268, 9.375, 5.851], [0.752, 3.146, 10.182], [5.518, 10.246, 5.442], [3.737, 4.781, 23.412], [2.348, 4.815, 19.772], [6.222, 10.029, 21.644], [7.696, 3.03, 23.031], [8.658, 6.577, 19.308], [4.871, 8.291, 19.678], [-0.406, 6.533, 17.815], [0.972, 3.026, 21.645], [3.739, 8.278, 23.408], [6.219, 3.031, 21.648], [8.944, 3.038, 21.444], [3.74, 1.28, 23.408], [7.555, 8.297, 19.344], [5.107, 4.781, 21.938], [3.697, 10.032, 21.451], [7.546, 1.124, 19.188], [7.572, 4.864, 19.631], [0.972, 6.526, 21.647], [1.297, 1.274, 23.458], [8.992, 1.282, 23.397], [4.871, 1.332, 19.759], [-0.142, 4.777, 21.93], [3.508, 0.771, 15.798], [6.551, 8.281, 23.459], [1.296, 4.774, 23.46], [-0.56, 1.336, 19.779], [2.089, 6.534, 17.847], [2.353, 1.256, 19.379], [0.843, 8.179, 14.088], [-0.139, 8.276, 21.928], [3.693, 6.532, 21.453], [4.869, 4.741, 19.782], [7.396, 6.395, 17.526], [2.424, 9.497, 17.552], [6.062, 1.376, 17.815], [7.38, 6.233, 14.391], [8.821, 10.068, 19.308], [-0.138, 1.276, 21.927], [6.552, 1.279, 23.458], [2.138, 3.389, 17.724], [9.831, 8.216, 15.424], [8.864, 9.945, 15.978], [3.396, 2.944, 19.372], [1.297, 8.278, 23.459], [2.47, 7.954, 12.557], [6.221, 6.529, 21.649], [0.974, 10.027, 21.642], [0.961, 4.895, 18.328], [7.345, 9.728, 17.224], [4.866, 6.469, 17.844], [8.99, 4.782, 23.404], [8.754, 2.96, 19.282], [8.992, 8.278, 23.399], [7.698, 6.528, 23.032], [3.692, 3.035, 21.453], [8.944, 6.531, 21.443], [6.55, 4.779, 23.462], [2.442, 3.026, 23.037], [7.698, 10.028, 23.029], [5.109, 1.279, 21.937], [8.948, 10.03, 21.443], [2.444, 10.026, 23.035], [-0.401, 8.224, 19.828], [6.142, 4.797, 18.225], [3.504, 3.887, 14.69], [3.488, 6.562, 19.366], [2.444, 6.526, 23.037], [5.11, 8.28, 21.936], [3.419, 10.126, 19.378], [7.25, 3.155, 17.857], [-0.41, 4.708, 19.794], [0.921, 8.223, 18.232], [4.183, 8.422, 13.79], [8.94, 3.485, 14.997], [5.882, 8.487, 12.974], [4.774, 8.666, 15.849], [6.561, 6.588, 12.712], [-0.464, 9.657, 17.745], [1.383, 5.46, 11.494], [4.241, 1.765, 11.941], [1.342, 6.129, 14.555], [9.924, 3.69, 17.418], [0.972, 2.65, 15.449], [9.349, 1.327, 16.429], [8.291, 0.138, 14.234], [6.794, 4.798, 11.608], [4.648, 2.988, 17.658], [2.908, 2.616, 16.04], [5.994, 8.232, 17.908], [3.495, 10.196, 12.677], [2.735, 5.232, 13.494], [7.484, 1.922, 14.34], [6.406, 1.536, 15.908], [4.413, 6.344, 13.386], [9.152, 5.845, 15.553]]}, "notes_on_the_results": {"known_limit": "Where our DFT code holds a lanthanide's 4f shell in the core, it uses pslibrary's PAW files with an added f projector. That projector was set by agreement with VASP, so a repeat in VASP isn't wholly independent. "}, "run_times": ["melt and quench of 2 cells with the learned potential PET-MAD, 64 runs (167 atoms): 2,151 to 5,577 s each on 4 vCPUs (AMD EPYC, Intel Xeon).", "r²SCAN relaxation in our DFT code, 128 runs (167 atoms): 138 to 775 s each on 16 vCPUs (AMD EPYC, Intel Xeon).", "HSE06 single point in our DFT code, 4 runs (167 atoms): 468 to 963 s each on 16 vCPUs (AMD EPYC, Intel Xeon)."]}